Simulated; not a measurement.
{"formula": "ZrNiSn", "space_group": "F-43m", "property": "relaxed structure and ground state", "method": {"name": "LDA", "program": "dft", "in_general": "The crystal is relaxed with density functional theory in a plane-wave PAW code, using LDA, the local density approximation, with spin. DFT starts from a learned potential's guess (PET-MAD or PET-OMat) where that lies near the starting structure, and from the starting structure too where the guess goes far. A few collinear magnetic orders are tried wherever a moment survives, and the relaxation keeps the starting symmetry unless such an order lowers it. All this is at 0 K, for perfectly ordered crystals, without zero-point energy, spin–orbit coupling, a Hubbard U or long-range dispersion forces.", "caveats": ["Its PAW files were made for PBE, and in tests two programs' LDA formation energies typically differed by 0.01 eV per atom, and by 0.02 in oxides."]}, "values": {"volume_Å3_per_atom": 18.14, "density_g_per_cm3": 8.2, "formation_energy_eV_per_atom": -0.775, "band_gap_eV": 0.53, "least_direct_gap_eV": 0.86, "magnetic_order": "none"}, "structure": {"cell": {"a": 6.015}, "sites": [["Zr", "4a", 0, 0, 0], ["Ni", "4c", 0.25, 0.25, 0.25], ["Sn", "4b", 0.5, 0.5, 0.5]], "relaxed_in": "LDA", "starting_structure": "a calculated one from the Materials Project", "before_relaxation": {"space_group": "F-43m", "cell": {"a": 6.115}, "sites": [["Zr", "4a", 0, 0, 0], ["Ni", "4c", 0.25, 0.25, 0.25], ["Sn", "4b", 0.5, 0.5, 0.5]]}}, "notes_on_the_results": {"notes": ["Relaxed ZrNiSn: space group F-43m, 3 atoms in the primitive cell, 18.14 Å³ per atom, 8.20 g/cm³", "Neighbours: Zr has 4 Ni at 2.60 Å and 6 Sn at 3.01 Å. Ni has 4 Zr at 2.60 Å and 4 Sn at 2.60 Å. Sn has 4 Ni at 2.60 Å and 6 Zr at 3.01 Å.", "Formation energy: −0.775 eV per atom, from ω-Zr (space group P6/mmm; LDA puts this form 15 meV per atom lower than hcp Zr), ferromagnetic fcc Ni (space group Fm-3m) and white Sn (space group I4_1/amd; LDA puts this form 18 meV per atom lower than grey Sn).", "Magnetism: no moments survive from a start with parallel spins.", "Band gap (LDA): 0.53 eV, indirect, from Γ to X. The least direct gap is 0.86 eV, at X."]}, "run_times": {"this_calculation": ["LDA single point, 3 runs (3 atoms): from 3 s (864 k-points) to 5 s (6×6×6 k-mesh, spin-polarised) on 4 vCPUs, summing to 11 s.", "LDA relaxation (3 atoms, 7×7×7 k-mesh, 4 steps): 7 s on 4 vCPUs (Intel Xeon).", "LDA single point with band energies, 2 runs (3 atoms, 432 k-points): 3 s (bands at 6 k-points) and 5 s (bands at 84 k-points) on 4 vCPUs (AMD EPYC).", "Together these used 1.7 vCPU-minutes."]}}